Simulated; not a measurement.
{"formula": "Mg2In2Bi3", "space_group": "P-1", "property": "relaxed structure and formation energy", "method": {"name": "r²SCAN+rVV10", "program": "our DFT code"}, "notes": ["The values with spin–orbit coupling rest on a further run, with no atom moved. All the others leave it out. In our tests on six compounds, our DFT code and VASP differed by 0.01 eV per atom on average in the coupling's effect on the formation energy.", "The hull is built from a list of measured and predicted phases of these elements, in the same method. Most of those were relaxed by a learned potential and then loosely by DFT, which in a few left the potential's cell as it was.", "Without spin–orbit coupling, which lowers free atoms of Tl, Pb, Bi and Po, the cohesive energy is too high.", "The states at the Fermi level are averaged over about 0.1 eV.", "A label such as Bi1 counts that element's sites, in the structure's order.", "The formation energy is relative to hcp Mg, fcc In and rhombohedral Bi.", "Our list of phases has no other structure of this formula, so none was compared."], "structure": {"cell": {"a": 4.682, "b": 6.719, "c": 6.858, "alpha": 96.52, "beta": 106.7, "gamma": 95.13}, "sites": [["Mg", "2i", 0.3741, 0.0465, 0.7174], ["In", "2i", 0.4659, 0.408, 0.181], ["Bi", "1a", 0, 0, 0], ["Bi", "2i", 0.1358, 0.6961, 0.387]], "relaxed_in": "r²SCAN+rVV10", "before_relaxation": {"source": "a calculated one from the Alexandria database", "space_group": "P-1", "cell": {"a": 4.791, "b": 6.824, "c": 6.911, "alpha": 96.37, "beta": 106.84, "gamma": 95.78}, "sites": [["Mg", "2i", 0.377, 0.0509, 0.7165], ["In", "2i", 0.4607, 0.4054, 0.1809], ["Bi", "1a", 0, 0, 0], ["Bi", "2i", 0.1277, 0.6946, 0.3852]]}}, "values": {"formation_energy_eV_per_atom": -0.079, "energy_above_hull_meV_per_atom": 88, "cohesive_energy_eV_per_atom": 2.45, "band_gap_eV": 0.0, "states_at_fermi_level_per_eV_per_atom": 0.27, "unenhanced_sommerfeld_coefficient_mJ_per_K2_per_mol_of_atoms": 0.63, "density_g_per_cm3": 7.38, "volume_Å3_per_atom": 29.09, "magnetic_order": "none", "formation_energy_with_spin_orbit_eV_per_atom": -0.069, "band_gap_with_spin_orbit_eV": 0.0, "states_at_fermi_level_with_spin_orbit_per_eV_per_atom": 0.3, "dimensions_of_bonding": 3, "is_polar": false, "nearest_neighbours_Å": {"Mg–Bi": 2.96, "In–In": 2.98}, "neighbours": {"Mg": "5 Bi at 2.96 to 3.08 Å, 3 In (1 at 3.31, 1 at 3.62 and 1 at 3.67 Å) and 1 Mg at 3.52 Å", "In": "1 In at 2.98 Å, 4 Bi at 3.05 to 3.37 Å and 3 Mg (1 at 3.31, 1 at 3.62 and 1 at 3.67 Å)", "Bi1": "4 Mg (2 at 2.99 and 2 at 3.08 Å), 2 In at 3.23 Å and 2 Bi at 3.48 Å", "Bi2": "3 Mg (1 at 2.96, 1 at 3.04 and 1 at 3.05 Å), 3 In (1 at 3.05, 1 at 3.21 and 1 at 3.37 Å) and 2 Bi at 3.48 and 3.52 Å"}, "lowest_mixture_of_other_formulas": [{"formula": "InBi", "space_group": "F-43m", "share_of_atoms": 0.476, "formation_energy_eV_per_atom": -0.04, "structure_is_from": "the Materials Project"}, {"formula": "Mg3Bi2", "space_group": "P-3m1", "share_of_atoms": 0.476, "formation_energy_eV_per_atom": -0.31, "structure_is_from": "the Materials Project"}, {"formula": "In", "share_of_atoms": 0.048}], "energy_above_that_mixture_meV_per_atom": 88}, "notes_on_the_results": {"notes": ["DFT reaches this structure both by itself and after a learned potential has taken the relaxation's first steps. No distortion of lower symmetry was looked for, except any that an order of spins or orbitals brings, so the crystal may be unstable against one.", "The InBi in the mixture lies 13 meV per atom below a measured form, which is in space group P4/nmm (COD 9008957).", "No moments survive from a start with parallel spins."], "on_the_method": {"known_error": "On compounds with a large volume per atom in our tests, it missed measured formation enthalpies by 0.06 eV per atom and volumes by 1.7% on average. Its competing phases and elements may have used any of our builds. Put on one zero, their energies agreed within 0.13 meV per atom in nine of ten, but about one magnetic run in fifty ended in another state."}}, "run_times": {"relaxation_and_ground_state": ["The learned potential PET-MAD, first guess at the structure, which DFT may not use (7 atoms): 12 s on 4 vCPUs (AMD EPYC).", "Our DFT code, r²SCAN+rVV10 single point, 2 runs (7 atoms, 48 k-points, spin-polarised): 19 to 20 s each on 4 vCPUs (AMD EPYC).", "Our DFT code, r²SCAN+rVV10 single point, 3 runs (7 atoms): from 7 s (200 k-points, light settings) to 15 s (539 k-points) on 16 vCPUs (AMD EPYC), summing to 33 s.", "Our DFT code, r²SCAN+rVV10 relaxation, 3 runs (7 atoms): from 6 s (72 k-points, 4 steps) to 42 s (539 k-points, 8 steps) on 16 vCPUs (AMD EPYC), summing to 67 s.", "Our DFT code, r²SCAN+rVV10 single point with band energies (7 atoms, 264 k-points, bands at 594 k-points): 17 s on 16 vCPUs (AMD EPYC).", "Our DFT code, r²SCAN+rVV10 single point with density of states (7 atoms, 96 k-points, 768-point k-mesh for the density of states): 11 s on 16 vCPUs (AMD EPYC).", "Our DFT code, r²SCAN+rVV10+SOC single point with density of states (7 atoms, 96 k-points, 768-point k-mesh for the density of states): 29 s on 16 vCPUs (AMD EPYC).", "Together these used 45 vCPU-minutes."]}}